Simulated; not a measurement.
{"formula": "BaHgSiS4", "space_group": "Ama2", "property": "refractive index and optical absorption", "method": {"name": "r²SCAN+rVV10 by independent particles, moved to HSE06's gap, without excitons, local fields, phonons or spin–orbit coupling", "program": "dft", "known_error": "In our tests on 54 crystals with direct gaps over 1.2 eV, it missed the refractive index measured below the gap by 3% on average, while Abbe numbers were about a quarter too high, and absorption near the edge was often only half the measured."}, "notes": ["If p, d or f levels of Hg form a band edge, spin–orbit coupling mixes them, which can brighten a weak or forbidden transition, though not one that parity forbids, and can shrink the spread between polarisations.", "The onsets share the error of HSE06's gap. In our tests on 150 semiconductors to which it gave 1 to 4 eV, HSE06 missed the measured gap by 0.3 eV on average, and was up to about 1 eV too narrow in ionic ones.", "Coordinates of k are in the reciprocal axes of the conventional cell.", "The remaining notes are on the crystal's structure and ground state.", "The gap in r²SCAN+rVV10 is typically 20 to 30% too narrow, by our tests."], "values": {"refractive_index_at_long_wavelengths": 2.27, "electronic_permittivity": 5.14, "refractive_index_at_589_nm": 2.37, "refractive_index_at_589_nm_by_polarisation": {"along a": 2.28, "along b": 2.36, "along c": 2.48}, "birefringence_at_long_wavelengths": 0.179, "birefringence_at_589_nm": 0.205, "abbe_number": 15, "onset_of_direct_absorption_at_1_per_μm_eV": 3.54, "onset_above_band_gap_eV": 0.35, "onset_of_direct_absorption_at_10_per_μm_eV": 3.69, "direct_absorption_at_589_nm_per_μm": 0, "efficiency_of_an_ideal_solar_cell_0.5_μm_thick_by_direct_absorption_percent": 1.1}, "structure": {"cell": {"a": 10.734, "b": 10.487, "c": 6.416}, "sites": [["Ba", "4a", 0, 0, 0], ["Hg", "4b", 0.25, 0.1753, 0.4373], ["Si", "4b", 0.25, 0.2874, 0.9787], ["S", "4b", 0.25, 0.112, 0.8009], ["S", "4b", 0.25, 0.4368, 0.7608], ["S", "8c", 0.0903, 0.2787, 0.1776]], "relaxed_in": "r²SCAN+rVV10", "starting_structure": "a calculated one, made by putting other elements into a structure from the Materials Project or the Crystallography Open Database and relaxing it with the learned potential PET-OMat"}, "ground_state": {"method": "r²SCAN+rVV10", "program": "dft", "energy_above_hull_meV_per_atom": 0, "magnetic_order": "none"}, "notes_on_the_results": {"notes": ["Every transition is moved up by 0.70 eV, which makes the least direct gap 3.31 eV, as in HSE06. The band gap in HSE06 is 3.19 eV, and without phonons nothing is absorbed between the two.", "The transition across r²SCAN+rVV10's least direct gap, at the zone-boundary point k = (0, 1, 0), is weak: its Kane energy 2|p|²/m is 0.11 eV, as a mean over polarisations (0.00 along a, 0.33 along b and 0.00 along c). The first transition at that point whose mean Kane energy is 1 eV or more lies 1.71 eV higher.", "Some polarisation reaches 1 per μm at 3.53 eV, and at 3.65 eV all of them do, a spread of 0.12 eV. By axis, it is first reached at 3.53 eV along a, 3.54 eV along b and 3.65 eV along c.", "Up to 10 eV, the mean ε₂, smoothed by 0.1 eV, has peaks of 3.7 at 4.1 eV, 6.9 at 5.5 eV and 8.2 at 6.8 eV.", "Sunlight (AM1.5G) offers 1.1 mA/cm² above the band gap of 3.19 eV, of which a film 500 nm thick on a mirror, with no reflection at its front, absorbs 0.4 by direct transitions. With only the radiative loss of a perfect absorber with that gap, a film's efficiency would be 1.1%."]}, "run_times": {"this_property": ["HSE06 single point (14 atoms, 32 k-points): 39 s on 16 vCPUs (Intel Xeon).", "r²SCAN+rVV10 single point with independent-particle optics (14 atoms, 48 k-points, 24-point k-mesh for the optics, 134 bands, k·p interpolation between the k-points): 1.9 min on 4 vCPUs (Intel Xeon).", "r²SCAN+rVV10 single point with independent-particle optics (14 atoms, 48 k-points, 1 k-point for the optics, 39 empty bands): 67 s on 4 vCPUs (Intel Xeon).", "Together these used 23 vCPU-minutes."]}}